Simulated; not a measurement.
{"formula": "Sc5IrGa2", "space_group": "I4/mcm", "property": "relaxed structure and formation energy", "method": {"name": "r²SCAN", "program": "dft", "known_error": "On alloys and other crystals with few anions or none in our tests, it missed measured formation enthalpies by 0.05 eV per atom and volumes by 1.5% on average. Its competing phases and elements may have used any of our builds. Put on one zero, their energies agreed within 0.13 meV per atom in nine of ten, but about one magnetic run in fifty ended in another state."}, "notes": ["A learned potential took the relaxation's first steps, and DFT finished it. No distortion of lower symmetry was looked for, except any that an order of spins or orbitals brings, so the crystal may be unstable against one.", "The values with spin–orbit coupling rest on a further run, with no atom moved. All the others leave it out.", "The hull is built from a list of measured and predicted phases of these elements, in the same method. Most of those were relaxed by a learned potential and then loosely by DFT, which in a few left the potential's cell as it was.", "In our tests the cohesive energies of 22 transition metals missed by 0.4 eV per atom on average, and a compound carries its elements' errors in proportion.", "The states at the Fermi level are averaged over about 0.1 eV.", "A label such as Sc1 counts that element's sites, in the structure's order.", "The formation energy is relative to hcp Sc (ferromagnetic in r²SCAN, unlike the real metal; the moments lower that metal by about 40 meV per Sc atom), fcc Ir and α-Ga.", "Our list of phases has no other structure of this formula, so none was compared."], "values": {"formation_energy_eV_per_atom": -0.645, "energy_above_hull_meV_per_atom": 78, "cohesive_energy_eV_per_atom": 4.76, "band_gap_eV": 0.0, "states_at_fermi_level_per_eV_per_atom": 0.67, "unenhanced_sommerfeld_coefficient_mJ_per_K2_per_mol_of_atoms": 1.58, "density_g_per_cm3": 5.73, "volume_Å3_per_atom": 20.15, "magnetic_order": "none", "formation_energy_with_spin_orbit_eV_per_atom": -0.647, "band_gap_with_spin_orbit_eV": 0.0, "states_at_fermi_level_with_spin_orbit_per_eV_per_atom": 0.6, "dimensions_of_bonding": 3, "is_polar": false, "nearest_neighbours_Å": {"Ga–Ga": 2.43, "Sc–Ga": 2.74, "Sc–Ir": 2.89}, "neighbours": {"Sc1": "4 Ga at 2.74 Å, 8 Sc at 3.25 Å and 2 Ir at 3.37 Å", "Sc2": "3 Ga (1 at 2.80 and 2 at 2.92 Å), 2 Ir at 2.89 Å and 10 Sc at 3.07 to 3.65 Å", "Ir": "10 Sc (8 at 2.89 and 2 at 3.37 Å)", "Ga": "1 Ga at 2.43 Å and 8 Sc (2 at 2.74, 2 at 2.80 and 4 at 2.92 Å)"}, "lowest_mixture_of_other_formulas": [{"formula": "Sc8IrGa3", "space_group": "P6_3mc", "share_of_atoms": 0.6, "formation_energy_eV_per_atom": -0.658, "structure_is_by_analogy": true}, {"formula": "Sc3Ga2", "space_group": "I4/mcm", "share_of_atoms": 0.25, "formation_energy_eV_per_atom": -0.643, "structure_is_from": "the Materials Project"}, {"formula": "ScIr", "space_group": "Pm-3m", "share_of_atoms": 0.15, "formation_energy_eV_per_atom": -1.122, "structure_is_from": "the Materials Project"}], "energy_above_that_mixture_meV_per_atom": 78}, "structure": {"cell": {"a": 6.914, "c": 13.486}, "sites": [["Sc", "4c", 0, 0, 0], ["Sc", "16l", 0.1763, 0.6763, 0.1495], ["Ir", "4a", 0, 0, 0.25], ["Ga", "8h", 0.3757, 0.8757, 0]], "relaxed_in": "r²SCAN", "before_relaxation": {"source": "a calculated one from the Alexandria database", "space_group": "I4/mcm", "cell": {"a": 6.928, "c": 13.55}, "sites": [["Sc", "4c", 0, 0, 0], ["Sc", "16l", 0.1748, 0.6748, 0.1504], ["Ir", "4a", 0, 0, 0.25], ["Ga", "8h", 0.3743, 0.8743, 0]]}}, "notes_on_the_results": {"notes": ["No lower state came from starting with parallel or opposed spins."]}, "run_times": {"relaxation_and_ground_state": ["The learned potential PET-MAD, first guess at the structure, which DFT may not use (16 atoms): 11 s on 4 vCPUs (AMD EPYC).", "r²SCAN single point, 8 runs (16 atoms): from 21 s (5×5×5 k-mesh, light settings) to 82 s (32 k-points, spin-polarised) on 4 vCPUs, summing to 6.7 min.", "r²SCAN single point, 5 runs (spin-polarised, light settings): from 15 s to 49 s (both of those: 16 atoms, 5×5×5 k-mesh) on 16 vCPUs (AMD EPYC), summing to 2.1 min.", "r²SCAN relaxation (16 atoms, 147 k-points, 6 steps): 10 s on 16 vCPUs (AMD EPYC).", "r²SCAN single point with band energies (16 atoms, 147 k-points, bands at 90 k-points): 18 s on 16 vCPUs (AMD EPYC).", "r²SCAN single point with density of states (16 atoms, 75 k-points, 600-point k-mesh for the density of states): 10 s on 16 vCPUs (AMD EPYC).", "r²SCAN+SOC single point with density of states (16 atoms, 75 k-points, 600-point k-mesh for the density of states): 35 s on 16 vCPUs (AMD EPYC).", "Together these used 81 vCPU-minutes."]}}